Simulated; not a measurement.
{"material": "Cd(0001) on NiSi₂(111) (fluorite structure)", "family": "metal films on silicides and a germanide", "design": {"metal": "Cd(0001)", "substrate": "NiSi2(111)"}, "interface": "Cd(0001) on NiSi₂(111) (fluorite structure)", "metal_structure": "hcp", "model": "A clean film on a clean face, at 0 K. It is strained to a common cell with at least six of its atoms to a layer, and never to a smaller one or a multiple of that, even where the two lattices match, so it usually meets the face at many different sites. The work of adhesion is the work to part them, or twice the metal's surface energy if that is less. The contact angle follows from it by the Young–Dupré equation.", "method": "r²SCAN+rVV10 with PAW at 450 eV, in the DFT code. The learned potential PET-MAD searched for the face's reconstruction and the film's placing, and DFT relaxed the lowest that it found, with the ceramic's lower half held and the film's outer layers rigid. There is no dipole correction. Each material's crystal and surface energy, and an insulator's band edges, were calculated once beforehand, and aren't among this design's timed runs.", "check_against_measurements": {"summary": "No measurement of wetting was found for these crystals, so the values are unchecked. On insulating oxides and halides, the same method's changes were 0.73 J/m² off, against 0.84 for predicting none.", "properties": {}}, "caution": "Some of these results are doubtful; see the notes after them.", "work_of_adhesion_J_per_m2": 0.92, "work_to_part_J_per_m2": 1.27, "work_to_part_before_sides_relax_J_per_m2": 1.9, "work_to_part_by_PET_MAD_J_per_m2": 1.02, "given_back_as_sides_relax_J_per_m2": {"film": 0.6, "ceramic": 0.03}, "contact_angle_degrees": 0, "metal_surface_energy_J_per_m2": 0.46, "ceramic_surface_energy_mean_of_both_faces_J_per_m2": 1.33, "first_layer_above_highest_ceramic_atom_angstrom": 2.54, "first_layer_to_nearest_ceramic_atom": {"Cd–Si": {"least_angstrom": 2.63, "mean_angstrom": 3.04, "film_atoms": 12, "film_atoms_near_the_least": 9, "near_means_within_angstrom": 0.35}, "Cd–Ni": {"least_angstrom": 2.71, "mean_angstrom": 3.59, "film_atoms": 12, "film_atoms_near_the_least": 6, "near_means_within_angstrom": 0.35}}, "in_the_top_angstrom_of_a_cell_of_the_bare_face": "1 Si and 1 Ni", "area_angstrom2": 87.6, "film_principal_strains": [-0.022, -0.022], "angle_as_laid_between_film_shortest_in_plane_bond_and_face_shortest_repeat_degrees": 10.9, "k_mesh": [3, 3, 1], "crystals": ["NiSi₂ is indexed in Fm-3m, with a = 5.376 Å, as DFT relaxed it. It started from the Crystallography Open Database's entry 1537763, which PET-MAD relaxed first."], "structure_relaxed_by_PET_MAD": {"cell_angstrom": [[-9.504, 3.292, 0.0], [-7.603, -6.584, 0.0], [0.0, 0.0, 30.271]], "elements": ["Si", "Si", "Si", "Si", "Si", "Si", "Si", "Ni", "Ni", "Ni", "Ni", "Ni", "Ni", "Ni", "Si", "Si", "Si", "Si", "Si", "Si", "Si", "Si", "Si", "Si", "Si", "Si", "Si", "Si", "Ni", "Ni", "Ni", "Ni", "Ni", "Ni", "Ni", "Si", "Si", "Si", "Si", "Si", "Si", "Si", "Si", "Si", "Si", "Si", "Si", "Si", "Si", "Ni", "Ni", "Ni", "Ni", "Ni", "Ni", "Ni", "Si", "Si", "Si", "Si", "Si", "Si", "Si", "Cd", "Cd", "Cd", "Cd", "Cd", "Cd", "Cd", "Cd", "Cd", "Cd", "Cd", "Cd", "Cd", "Cd", "Cd", "Cd", "Cd", "Cd", "Cd", "Cd", "Cd", "Cd", "Cd", "Cd", "Cd", "Cd", "Cd", "Cd", "Cd", "Cd", "Cd", "Cd", "Cd", "Cd", "Cd", "Cd", "Cd", "Cd", "Cd", "Cd", "Cd", "Cd", "Cd", "Cd", "Cd", "Cd", "Cd", "Cd"], "positions_angstrom": [[-9.514, -1.103, 5.5], [-7.613, 2.19, 5.5], [-5.712, -1.102, 5.5], [-11.415, -4.395, 5.5], [-1.911, -1.102, 5.5], [-7.613, -4.395, 5.5], [-13.316, -1.103, 5.5], [-11.411, -2.198, 6.205], [-9.51, 1.094, 6.205], [-7.61, -2.198, 6.205], [-5.709, 1.094, 6.205], [-3.808, -2.198, 6.205], [-9.51, -5.49, 6.205], [-15.213, -2.198, 6.205], [-13.312, -3.295, 6.907], [-11.411, -0.003, 6.907], [-9.51, -3.295, 6.907], [-7.609, -0.003, 6.907], [-5.708, -3.295, 6.907], [-3.808, -0.003, 6.907], [-0.006, -0.003, 6.907], [-11.407, -2.196, 8.491], [-9.506, 1.096, 8.491], [-7.606, -2.196, 8.491], [-5.705, 1.096, 8.491], [-3.804, -2.196, 8.491], [-9.506, -5.489, 8.491], [-15.209, -2.196, 8.491], [-13.306, -3.292, 9.264], [-11.405, -0.0, 9.264], [-9.504, -3.292, 9.264], [-7.603, -0.0, 9.264], [-5.702, -3.292, 9.264], [-3.802, -0.0, 9.264], [0.0, 0.0, 9.264], [-9.502, -1.099, 10.015], [-7.602, 2.19, 10.017], [-5.702, -1.099, 10.028], [-11.404, -4.396, 10.019], [-1.907, -1.097, 10.033], [-7.6, -4.388, 10.02], [-13.308, -1.097, 10.026], [-13.308, -3.311, 11.615], [-11.416, 0.018, 11.621], [-9.491, -3.3, 11.612], [-7.581, -0.008, 11.622], [-5.696, -3.279, 11.627], [-3.814, -0.014, 11.635], [-0.01, -0.007, 11.603], [-9.495, -1.102, 12.303], [-7.597, 2.188, 12.312], [-5.705, -1.105, 12.313], [-11.407, -4.402, 12.312], [-1.911, -1.099, 12.347], [-7.599, -4.387, 12.319], [-13.303, -1.095, 12.33], [-11.408, -2.192, 13.067], [-9.479, 1.074, 13.084], [-7.578, -2.187, 13.195], [-5.7, 1.064, 13.198], [-3.834, -2.174, 13.231], [-9.517, -5.493, 13.131], [-15.216, -2.186, 13.1], [-18.422, -4.488, 15.107], [-21.147, -5.112, 16.023], [-21.041, -7.901, 15.036], [-22.699, -2.694, 15.957], [-24.088, -5.217, 15.932], [-24.87, -7.935, 15.033], [-25.748, -2.708, 16.845], [-26.817, -4.578, 15.001], [-19.48, -2.468, 16.74], [-28.736, -3.795, 17.113], [-28.375, -7.266, 15.041], [-24.824, -0.739, 15.039], [-18.388, -1.677, 19.352], [-21.337, -2.233, 19.086], [-22.28, -5.2, 19.02], [-22.935, -0.062, 17.274], [-24.071, -2.723, 19.261], [-25.166, -5.523, 18.983], [-25.778, -0.358, 18.993], [-27.036, -3.276, 19.43], [-28.098, -6.039, 19.029], [-19.448, -4.559, 18.914], [-30.882, -4.753, 19.427], [-23.559, -7.676, 17.516], [-18.073, -3.276, 21.986], [-20.924, -3.824, 21.986], [-21.874, -6.568, 21.986], [-22.825, -1.629, 21.986], [-23.775, -4.373, 21.986], [-24.725, -7.116, 21.986], [-25.676, -2.178, 21.986], [-26.626, -4.922, 21.986], [-19.974, -1.081, 21.986], [-28.527, -2.727, 21.986], [-29.477, -5.47, 21.986], [-24.725, 0.566, 21.986], [-18.39, -1.629, 24.771], [-21.241, -2.178, 24.771], [-22.191, -4.922, 24.771], [-23.141, 0.017, 24.771], [-24.092, -2.727, 24.771], [-25.042, -5.47, 24.771], [-25.993, -0.532, 24.771], [-26.943, -3.276, 24.771], [-27.893, -6.019, 24.771], [-19.34, -4.373, 24.771], [-29.794, -3.824, 24.771], [-23.141, -7.665, 24.771]]}, "structure_relaxed_by_DFT": {"cell_angstrom": [[-9.504, 3.292, 0.0], [-7.603, -6.584, 0.0], [0.0, 0.0, 30.271]], "elements": ["Si", "Si", "Si", "Si", "Si", "Si", "Si", "Ni", "Ni", "Ni", "Ni", "Ni", "Ni", "Ni", "Si", "Si", "Si", "Si", "Si", "Si", "Si", "Si", "Si", "Si", "Si", "Si", "Si", "Si", "Ni", "Ni", "Ni", "Ni", "Ni", "Ni", "Ni", "Si", "Si", "Si", "Si", "Si", "Si", "Si", "Si", "Si", "Si", "Si", "Si", "Si", "Si", "Ni", "Ni", "Ni", "Ni", "Ni", "Ni", "Ni", "Si", "Si", "Si", "Si", "Si", "Si", "Si", "Cd", "Cd", "Cd", "Cd", "Cd", "Cd", "Cd", "Cd", "Cd", "Cd", "Cd", "Cd", "Cd", "Cd", "Cd", "Cd", "Cd", "Cd", "Cd", "Cd", "Cd", "Cd", "Cd", "Cd", "Cd", "Cd", "Cd", "Cd", "Cd", "Cd", "Cd", "Cd", "Cd", "Cd", "Cd", "Cd", "Cd", "Cd", "Cd", "Cd", "Cd", "Cd", "Cd", "Cd", "Cd", "Cd", "Cd", "Cd"], "positions_angstrom": [[-9.514, -1.103, 5.5], [-7.613, 2.19, 5.5], [-5.712, -1.102, 5.5], [-11.415, -4.395, 5.5], [-1.911, -1.102, 5.5], [-7.613, -4.395, 5.5], [-13.316, -1.103, 5.5], [-11.411, -2.198, 6.205], [-9.51, 1.094, 6.205], [-7.61, -2.198, 6.205], [-5.709, 1.094, 6.205], [-3.808, -2.198, 6.205], [-9.51, -5.49, 6.205], [-15.213, -2.198, 6.205], [-13.312, -3.295, 6.907], [-11.411, -0.003, 6.907], [-9.51, -3.295, 6.907], [-7.609, -0.003, 6.907], [-5.708, -3.295, 6.907], [-3.808, -0.003, 6.907], [-0.006, -0.003, 6.907], [-11.407, -2.196, 8.491], [-9.506, 1.096, 8.491], [-7.606, -2.196, 8.491], [-5.705, 1.096, 8.491], [-3.804, -2.196, 8.491], [-9.506, -5.489, 8.491], [-15.209, -2.196, 8.491], [-13.306, -3.292, 9.264], [-11.405, 0.0, 9.264], [-9.504, -3.292, 9.264], [-7.603, 0.0, 9.264], [-5.702, -3.292, 9.264], [-3.802, 0.0, 9.264], [0.0, 0.0, 9.264], [-9.503, -1.1, 10.045], [-7.604, 2.19, 10.043], [-5.703, -1.1, 10.056], [-11.404, -4.396, 10.045], [-1.904, -1.098, 10.067], [-7.603, -4.391, 10.047], [-13.308, -1.099, 10.054], [-13.314, -3.316, 11.606], [-11.419, 0.008, 11.625], [-9.5, -3.309, 11.608], [-7.585, -0.021, 11.628], [-5.703, -3.286, 11.629], [-3.814, -0.025, 11.651], [-0.01, -0.015, 11.605], [-9.501, -1.112, 12.315], [-7.6, 2.18, 12.319], [-5.71, -1.113, 12.33], [-11.408, -4.404, 12.312], [-1.897, -1.109, 12.363], [-7.609, -4.401, 12.32], [-13.312, -1.107, 12.336], [-11.417, -2.2, 13.036], [-9.473, 1.06, 13.06], [-7.587, -2.214, 13.147], [-5.706, 1.073, 13.141], [-3.819, -2.196, 13.172], [-9.529, -5.501, 13.113], [-15.223, -2.197, 13.06], [-18.332, -4.59, 15.175], [-21.095, -5.169, 15.933], [-21.046, -8.011, 15.061], [-22.701, -2.748, 15.886], [-24.047, -5.296, 15.897], [-24.871, -7.977, 15.033], [-25.62, -2.831, 16.756], [-26.814, -4.666, 15.002], [-19.538, -2.52, 16.648], [-28.707, -3.803, 17.071], [-28.46, -7.255, 15.046], [-24.791, -0.68, 15.069], [-18.384, -1.623, 19.208], [-21.302, -2.15, 19.037], [-22.274, -5.098, 18.856], [-23.008, -0.18, 17.396], [-24.035, -2.672, 19.193], [-25.139, -5.467, 19.01], [-25.815, -0.373, 18.896], [-26.991, -3.216, 19.31], [-28.074, -5.972, 19.066], [-19.422, -4.498, 18.864], [-30.763, -4.565, 19.263], [-23.603, -7.659, 17.573], [-18.096, -3.254, 21.808], [-20.948, -3.803, 21.808], [-21.898, -6.546, 21.808], [-22.848, -1.608, 21.808], [-23.799, -4.351, 21.808], [-24.749, -7.095, 21.808], [-25.7, -2.156, 21.808], [-26.65, -4.9, 21.808], [-19.997, -1.059, 21.808], [-28.551, -2.705, 21.808], [-29.501, -5.449, 21.808], [-24.749, 0.587, 21.808], [-18.413, -1.608, 24.594], [-21.264, -2.156, 24.594], [-22.215, -4.9, 24.594], [-23.165, 0.038, 24.594], [-24.116, -2.705, 24.594], [-25.066, -5.449, 24.594], [-26.016, -0.51, 24.594], [-26.967, -3.254, 24.594], [-27.917, -5.998, 24.594], [-19.364, -4.351, 24.594], [-29.818, -3.803, 24.594], [-23.165, -7.644, 24.594]]}, "work_of_adhesion_is_capped": "The calculated work to part is larger than the metal's own work of cohesion, so the work of adhesion is the latter. The work to part is the interface's, and a margin of under about 0.1 J/m² doesn't settle which would break first.", "notes_on_the_results": {"warnings": ["The first layer's atoms have moved sideways against one another by 0.6 Å in rms, so that layer has turned or rearranged under the rest of the film, and the results are for that structure. In PET-MAD this placing takes 1.02 J/m² to part, against a median of 0.98 for all 16.", "The first layer has been pulled out of shape. For 1 of its 12 Cd, the nearest atom of the film's other layers is 4.42 Å away, against 3.25 Å as it was laid. Parting the film just behind that layer wasn't calculated.", "In every placing that PET-MAD tried, some atom left its layer, so this interface is not abrupt."]}, "run_times": ["search of a film's placings with PET-MAD (111 atoms): 225 s on 16 vCPUs (AMD EPYC).", "r²SCAN+rVV10 relaxation of a slab, 6 runs (48 to 111 atoms): 30 to 938 s each on 16 vCPUs (AMD EPYC, Intel Xeon)."]}